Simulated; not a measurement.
{"formula": "HfRuGa", "space_group": "P-62m", "property": "plasma frequency and Fermi velocity", "method": {"name": "r²SCAN", "program": "The DFT code and BoltzTraP2 26.3.1", "known_error": "In our tests on 28 metals, its plasma frequencies missed the measured ones by 13% in the median and were mostly too high, most of all in the magnets Fe and FeSn, at 1.7 and 2.6 times the measured."}, "notes": ["BoltzTraP2 interpolated the bands from 140 irreducible k-points. The sums over the Fermi surface are at 300 K, without spin–orbit coupling. The plasma frequency is Drude's, unscreened. All electrons are taken to have one mean free path λ, which isn't calculated. Correlations that make electrons heavier are left out."], "structure": {"cell": {"a": 7.04, "c": 3.373}, "sites": [["Hf", "3f", 0.4027, 0, 0], ["Ru", "3g", 0.7411, 0, 0.5], ["Ga", "1a", 0, 0, 0], ["Ga", "2d", "1/3", "2/3", 0.5]], "relaxed_in": "r²SCAN", "starting_structure": "a calculated one, made by putting other elements into a structure from the Materials Project or the Crystallography Open Database and relaxing it with the learned potential PET-OMat"}, "values": {"plasma_frequency_eV": 2.31, "rms_fermi_velocity_1e5_m_per_s": 3.49, "resistivity_times_mean_free_path_1e-16_ohm_m2": 36.1, "lowest_plasma_frequency_eV": 1.6, "highest_plasma_frequency_eV": 3.29, "resistivity_times_mean_free_path_along_best_axis_1e-16_ohm_m2": 22.4, "resistivity_times_mean_free_path_along_worst_axis_1e-16_ohm_m2": 52.0}, "ground_state": {"method": "r²SCAN", "program": "dft", "energy_above_hull_meV_per_atom": 0, "magnetic_order": "none"}, "notes_on_the_results": {"notes": ["The plasma frequency is 1.60 eV in the ab plane and 3.29 along c, with a root mean square of 2.31. On their own k-mesh, these sums have 0.27 states per eV and atom at the Fermi level.", "The resistivity times λ is 52.0 × 10⁻¹⁶ Ω m² in the ab plane and 22.4 along c, with a harmonic mean of 36.1."]}, "run_times": {"this_property": ["r²SCAN single point with band energies, 2 runs (9 atoms, 432 k-points): 25 s (bands at 64 k-points) and 38 s (bands at 140 k-points) on 4 vCPUs (AMD EPYC).", "r²SCAN single point with band energies (9 atoms, 432 k-points, bands at 320 k-points): 27 s on 16 vCPUs (AMD EPYC).", "BoltzTraP2, band interpolation and Boltzmann transport, 2 runs (9 atoms): 4 s (6 bands, 140 irreducible k-points) and 5 s (7 bands, 64 irreducible k-points) on 4 vCPUs (AMD EPYC).", "Together these used 12 vCPU-minutes."]}}